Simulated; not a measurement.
{"formula": "Cr2Ni5Rh2", "space_group": "C2/m", "property": "magnetic ground state among collinear orders", "method": {"name": "r²SCAN", "program": "dft", "known_error": "On metals of V to Ni other than oxides and halides in our tests, it told rightly whether a magnet has a net moment or is an antiferromagnet in 82 of 96, made strong magnets' net moments 14% too large on average, and gave moments to 13 of 22 that have no magnetic order. Its competing phases and elements may have used any of our builds. Put on one zero, their energies agreed within 0.13 meV per atom in nine of ten, but about one magnetic run in fifty ended in another state."}, "notes": ["The moments are spins alone, and a site's is that within a sphere whose radius is about 0.4 of its atom's shortest bond.", "A label such as Ni1 counts that element's sites, in the structure's order.", "r²SCAN puts the magnetic metals Cr, Fe and Co too low in energy beside many of their compounds, so one that has been made can seem unstable, most of all where that element is among its competing phases.", "Plain r²SCAN's moments in the antiferromagnetic metals that we tested were about right where the measured ones are large, but 1 to 2 μB too high where those are about 2 μB or less. Plain r²SCAN also gives moments, small or large, to many metals that have no magnetic order."], "caution": "Some of these results are doubtful; see the notes after them.", "values": {"magnetic_order": "antiferromagnetic", "kind_of_order_is_decided_in_this_method": true, "net_moment_μB_per_formula_unit": 0.0, "site_moments_μB": {"Cr": [2.49, -2.49], "Ni1": [0.21, -0.21], "Ni2": [0.33, -0.33], "Ni3": [0.4, -0.4]}, "list_of_orders": [{"order": "spins opposed in all of the Cr–Cr pairs at 2.70 Å, none at 3.57 Å and all at 4.39 Å", "energy_meV_per_magnetic_atom": -11.9}, {"order": "the ground state's order (spins opposed in all of the Cr–Cr pairs at 2.70 Å, all at 3.57 Å and half at 4.39 Å)", "energy_meV_per_magnetic_atom": -10.4}, {"order": "spins opposed in none of the Cr–Cr pairs at 2.70 Å, all at 3.57 Å and half at 4.39 Å", "energy_meV_per_magnetic_atom": -7.5}, {"order": "parallel spins on Cr with Ni1, Ni2 and Ni3 opposed", "energy_meV_per_magnetic_atom": 0}]}, "structure": {"cell": {"a": 10.868, "b": 3.58, "c": 5.735, "beta": 108.2}, "sites": [["Cr", "4i", 0.4414, 0, 0.67], ["Ni", "2a", 0, 0, 0], ["Ni", "4i", 0.2185, 0, 0.3294], ["Ni", "4i", 0.3325, 0, 0.9949], ["Rh", "4i", 0.1137, 0, 0.6732]], "relaxed_in": "r²SCAN", "starting_structure": "a calculated one from the Alexandria database"}, "ground_state": {"method": "r²SCAN", "program": "dft", "energy_above_hull_meV_per_atom": 86}, "notes_on_the_results": {"notes": ["By their coarse meshes of k-points, the list's energies can be several meV off.", "Spins are opposed in all of the Cr–Cr pairs at 2.64 Å and in all at 3.58 Å.", "This is the lowest state found from 14 collinear starts. The list's distances and energies, per Cr, are from rougher runs with fewer k-points, on the structure relaxed from parallel spins. With the two compared states relaxed and with the full k-points, this state lies 19.8 meV per Cr below the state whose large Cr spins are parallel. The order that is lowest in the list ends 3.4 meV per Cr above this one. The list leaves out further states, from +8.7 up."]}}